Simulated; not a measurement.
{"material": "amorphous AlN", "defect": "Te in place of Al", "method": "These results are calculated by density functional theory, in the hybrid HSE06 unless a key names another functional. The film is modelled by 6 periodic cells, with no surface, which were chosen from 12 for a low energy and a wide gap. First the learned potential PET-MAD-S 1.6 quenched them from the melt at about 100 K/ps, with springs to keep hot anions from pairing. r²SCAN then aged each by keeping whichever of over 100 local disturbances lowered it, and r²SCAN+rVV10 relaxed it to zero stress. Plain r²SCAN then relaxed its atoms once more. Each site is a random Al atom of a cell. The film only relaxes about the defect, and isn't melted or annealed with it, so an impurity that was there during growth may be bonded otherwise. Our plane-wave PAW DFT code relaxed each charge at fixed volume and spin, first in r²SCAN (500 eV) from distorted starts and from the neighbouring charges' structures, and then in HSE06 (450 eV) from the best of those, and at some sites also from the bond that two holes make in the cell with nothing added, at the k-point (¼, ¼, ¼), with Γ too for the band edges. Spin–orbit coupling and zero-point motion are left out. Charged cells have Kumagai and Oba's correction, and vertical levels that of Gake et al., both in our own code, with the film's dielectric constants from perturbation theory in r²SCAN, at Γ in one to three of its cells. A carrier that is trapped away from the defect gets a point charge of its own, even in a neutral cell. Where such a neutral has one pair and no spin, the defect's point charge is shifted by the dipole of the ions' moves. With a distant carrier the correction is rough, and can be off by more than the error stated below.", "known_error": "In our tests, mostly on vacancies, H and main-group guests in oxides and nitrides, a site's thermodynamic level in HSE06 moved by 0.05 eV in VASP at the same structures (root mean square), by 0.2 in a cell four times as large, and by 0.2 with 60% more starts, which moved a mean of six sites by 0.1. Most hardly moved, and a few by 1 eV or more. Those starts moved HSE06's vertical levels by 0.4 eV, and formation energies in both HSE06 and r²SCAN by 0.2, apart from two sites in Si₃N₄. Where we compared them, HSE06's gaps of such cells lay from about 1.5 eV under measured ones (SiO₂ and AlN) to about 1 over (Nb₂O₅), so whether a level near an edge is in a real film's gap isn't settled.", "check_against_measurements": "We found no measured level of an identified defect in an amorphous nitride. In HSE06, eleven vertical levels in amorphous oxides were 0.9 eV from measured absorption, photoemission and detrapping energies (root mean square), which misses our bar of 0.6, though an absorption also has the attraction that these leave out. The error in a change was 1.2 eV, against 2.1 for predicting none. HSE06's thermodynamic levels in two silicate glasses failed against redox potentials in melts: under 80% of pairs were in order, and changes were worse than predicting none. A melt compensates each charge and these cells don't, and the errors follow the defect's charge, by about 1 eV for each unit.", "definitions": "A level is the Fermi level at which two relaxed charges are equal in energy, whatever barrier lies between them. A vertical level keeps the atoms of its first charge, and has no attraction between electron and hole. Each method's edges are its own highest filled and lowest empty levels of the same cell with nothing added. They can be tail states, and they and the film's own traps can lie on the miscoordinated atoms that a fast quench leaves. U is the level at which a charge gains an electron less that at which it loses one. It is given only at sites where every carrier is on or beside the defect, and the spin on the Te changes in both steps with no bond between anions made or broken, so its mean needn't be the difference of the mean levels. A carrier counts as spread if under about half of it lies in a sphere of 15 atoms' volume. So small a cell can't hold a shallow, hydrogen-like state. A state with no unpaired electron is spin-restricted. Each method has its own state of each charge, which is the lowest that it found before any correction, except that one with a spread carrier has to be 0.7 eV lower to count, and one with a carrier trapped elsewhere 0.5 eV. Charges that weren't tried can be lower, as the film itself can trap further carriers. A bond is any contact within 0.45 Å of the covalent radii's sum that no third atom bridges at over 80°. But two cations, or two anions, that have two N or O neighbours in common count as bonded only if they share a filled orbital near the gap. Formation energies have the Fermi level at the method's own valence edge, and exchange atoms with trigonal Te and fcc Al. They leave out what the glass itself gained, where undoing the defect shows a gain. If the Te held all the change, its formal valence would be the charge plus 3. An atom's spin or share is that in its Voronoi cell. Where a state lists contacts between the film's cations, two that have an N or O neighbour in common appear only if they share a filled orbital near the gap. A real bond can be missing from that list.", "charges_tried": ["+3", "+2", "+1", "0"], "site": "2 of 6", "place_angstrom": [3.8, 10.45, 2.84], "bonds_of_the_Al_that_was_there_in_r2scan": "N at 1.86, N at 1.88, N at 1.90, N at 1.95 Å", "the_host_cells_atoms_by_number_of_bonds_in_r2scan": {"Al": {"4": 53, "5": 1}, "N": {"3": 3, "4": 47, "5": 4}}, "structure_before_relaxing_made_from_the_r2scan_host": {"lattice_angstrom": [[10.742, 0.172, 0.075], [0.171, 10.471, 0.019], [0.075, 0.019, 10.5]], "positions_angstrom": {"Al1": [9.69, 9.72, 7.01], "Al2": [7.96, 9.55, 8.85], "Al3": [1.44, 8.72, 1.85], "Al4": [10.16, 3.33, 4.6], "Al5": [1.28, 1.57, 2.38], "Al6": [2.78, 4.2, 3.59], "Al7": [6.83, 9.28, 5.99], "Al8": [10.4, 0.65, 5.07], "Al9": [3.72, 4.51, 6.25], "Al10": [6.94, 7.58, 0.32], "Al11": [4.84, 2.05, 5.24], "Al12": [8.0, 5.12, 9.97], "Al13": [9.15, 7.67, 5.15], "Al14": [3.3, 7.26, 6.69], "Al15": [6.4, 3.87, 7.47], "Al16": [8.23, 5.8, 2.76], "Al17": [6.17, 9.57, 2.76], "Al18": [10.28, 2.61, 10.4], "Al19": [5.05, 0.64, 0.09], "Al20": [1.23, 2.84, 7.43], "Al21": [0.98, 8.17, 5.29], "Al22": [10.29, 7.04, 7.98], "Al23": [7.89, 0.33, 0.85], "Al24": [9.66, 4.16, 7.92], "Al25": [7.35, 6.65, 7.87], "Al26": [6.03, 6.6, 5.17], "Al27": [0.75, 3.98, 2.06], "Al28": [9.0, 8.18, 1.91], "Al29": [2.38, 1.64, 5.2], "Al30": [8.74, 3.0, 1.98], "Al31": [2.7, 0.1, 10.37], "Al32": [10.61, 9.78, 9.91], "Al33": [7.98, 2.14, 9.49], "Al34": [5.94, 2.25, 2.35], "Al35": [1.61, 10.34, 7.5], "Al36": [5.25, 5.43, 2.08], "Al37": [3.67, 3.27, 0.72], "Al38": [10.5, 6.81, 0.25], "Al39": [5.08, 8.67, 8.66], "Al40": [6.81, 4.18, 4.36], "Al41": [0.39, 6.34, 3.15], "Al42": [6.09, 0.75, 7.74], "Al43": [4.26, 8.19, 0.99], "Al44": [1.86, 4.78, 9.13], "Al45": [0.87, 5.23, 5.67], "Al46": [8.82, 1.64, 6.78], "Al47": [7.56, 1.15, 4.05], "Al48": [3.49, 7.35, 3.75], "Al49": [4.03, 9.53, 5.79], "Al50": [2.53, 5.95, 1.22], "Al51": [3.65, 2.29, 8.17], "Al52": [4.74, 5.85, 9.6], "Al53": [2.29, 7.85, 9.4], "N54": [0.79, 4.61, 3.87], "N55": [3.53, 5.72, 2.81], "N56": [0.39, 3.41, 9.02], "N57": [9.34, 7.14, 3.39], "N58": [7.48, 7.48, 6.11], "N59": [5.32, 9.75, 7.14], "N60": [4.55, 7.74, 5.32], "N61": [1.57, 7.81, 3.53], "N62": [0.93, 6.51, 9.1], "N63": [2.83, 3.93, 7.79], "N64": [2.39, 3.09, 2.1], "N65": [3.68, 1.76, 9.99], "N66": [10.7, 3.88, 6.39], "N67": [8.13, 2.98, 7.82], "N68": [7.93, 10.48, 7.16], "N69": [1.64, 9.71, 9.27], "N70": [3.88, 7.24, 8.48], "N71": [10.51, 8.65, 0.97], "N72": [5.34, 3.69, 1.46], "N73": [2.52, 7.71, 0.72], "N74": [2.37, 1.4, 7.1], "N75": [3.26, 4.91, 10.36], "N76": [5.11, 0.66, 1.93], "N77": [10.51, 0.79, 7.04], "N78": [9.68, 8.77, 8.57], "N79": [5.3, 2.29, 7.2], "N80": [2.29, 8.91, 6.43], "N81": [6.5, 5.85, 3.45], "N82": [7.02, 9.94, 4.32], "N83": [5.84, 4.86, 5.97], "N84": [10.11, 9.33, 5.25], "N85": [6.37, 5.2, 8.84], "N86": [0.86, 1.57, 4.19], "N87": [4.47, 8.69, 2.73], "N88": [8.46, 3.47, 0.13], "N89": [6.22, 2.47, 4.19], "N90": [2.58, 5.88, 5.79], "N91": [8.96, 5.8, 8.41], "N92": [6.87, 8.1, 9.02], "N93": [9.37, 0.86, 10.11], "N94": [3.4, 3.2, 4.99], "N95": [10.62, 6.93, 6.13], "N96": [10.56, 2.64, 1.69], "N97": [3.75, 0.51, 4.64], "N98": [8.46, 6.46, 0.81], "N99": [8.97, 1.82, 4.99], "N100": [5.36, 6.72, 0.66], "N101": [0.66, 5.66, 1.41], "N102": [6.74, 0.72, 9.64], "N103": [7.73, 1.5, 2.19], "N104": [7.48, 9.09, 1.38], "N105": [2.2, 10.48, 1.74], "N106": [8.65, 4.13, 3.47], "N107": [4.48, 9.54, 10.19], "Te108": [3.8, 10.45, 2.84]}}, "gap_in_hse06_ev": 3.49, "gap_in_r2scan_ev": 2.74, "levels": [{"charges": "+3/+2", "above_valence_edge_in_hse06_ev": 0.03, "below_conduction_edge_in_hse06_ev": 3.46, "above_valence_edge_in_r2scan_ev": -0.52}, {"charges": "+2/+1", "above_valence_edge_in_hse06_ev": 0.63, "below_conduction_edge_in_hse06_ev": 2.86, "above_valence_edge_in_r2scan_ev": 0.11}, {"charges": "+1/0", "above_valence_edge_in_hse06_ev": 2.68, "below_conduction_edge_in_hse06_ev": 0.81, "above_valence_edge_in_r2scan_ev": 2.04}], "vertical_levels": [{"from_charge": "+3", "to_charge": "+2", "above_valence_edge_in_hse06_ev": 1.44, "below_conduction_edge_in_hse06_ev": 2.04}, {"from_charge": "+2", "to_charge": "+3", "above_valence_edge_in_hse06_ev": -0.85, "below_conduction_edge_in_hse06_ev": 4.34, "notes_on_hse06": ["Here it lies within the valence band."]}, {"from_charge": "+2", "to_charge": "+1", "above_valence_edge_in_hse06_ev": 1.47, "below_conduction_edge_in_hse06_ev": 2.02}, {"from_charge": "+1", "to_charge": "+2", "above_valence_edge_in_hse06_ev": -0.18, "below_conduction_edge_in_hse06_ev": 3.67, "notes_on_hse06": ["Here it lies within the valence band."]}, {"from_charge": "+1", "to_charge": "0", "above_valence_edge_in_hse06_ev": 3.64, "below_conduction_edge_in_hse06_ev": -0.15, "notes_on_hse06": ["Here it lies within the conduction band."]}, {"from_charge": "0", "to_charge": "+1", "above_valence_edge_in_hse06_ev": 1.69, "below_conduction_edge_in_hse06_ev": 1.8}], "u_by_charge_in_hse06_ev": {"+2": 0.6, "+1": 2.05}, "states_in_hse06": [{"charge": "+3", "unpaired_electrons": 0, "lowest_of_the_charges_tried_at_fermi_levels": "below 0.03 eV", "formation_energy_in_r2scan_ev": 5.53, "correction_included_in_hse06_ev": 2.34, "bonds_of_the_added_Te": "N at 1.90, N at 1.91, N at 1.93, N at 1.99 Å", "other_minima": [{"uncorrected_energy_over_this_in_hse06_ev": -0.11, "unpaired_electrons": 0, "carriers": "some trapped elsewhere in the film"}, {"uncorrected_energy_over_this_in_hse06_ev": 0.4, "unpaired_electrons": 2, "carriers": "some trapped elsewhere in the film"}], "unpaired_electrons_tried_in_either_method": [0, 2], "starts": {"HSE06": 3, "r²SCAN": 12}, "largest_force_ev_per_angstrom": 0.029, "relaxed_positions_of_atoms_that_moved_over_0.15_angstrom": {"Al11": [4.9, 2.19, 5.33], "Al17": [6.38, 9.51, 2.76], "Al48": [3.24, 6.96, 4.09]}}, {"charge": "+2", "unpaired_electrons": 1, "carriers": "on or beside the defect", "lowest_of_the_charges_tried_at_fermi_levels": "above 0.03 eV and below 0.63 eV", "formation_energy_in_r2scan_ev": 5.01, "correction_included_in_hse06_ev": 1.13, "bonds_of_the_added_Te": "N at 1.95, N at 1.96, N at 2.02, N at 2.28 Å", "atoms_with_most_spin": [{"atom": "N105", "spin": 0.41, "from_the_added_atom_angstrom": 2.3, "bonds": "Al at 1.89, Al at 1.93, Al at 1.94, Te at 2.28 Å"}, {"atom": "Te108", "spin": 0.2}, {"atom": "N97", "spin": 0.2, "from_the_added_atom_angstrom": 2.0, "bonds": "Al at 1.85, Al at 1.92, Al at 1.97, Te at 2.02 Å"}], "unpaired_electrons_tried_in_either_method": [1], "starts": {"HSE06": 2, "r²SCAN": 18}, "largest_force_ev_per_angstrom": 0.016, "relaxed_positions_of_atoms_that_moved_over_0.15_angstrom": {"Al4": [10.03, 3.47, 4.61], "Al11": [4.93, 2.15, 5.34], "Al48": [3.27, 7.02, 4.04], "N86": [1.06, 1.28, 4.15], "N97": [3.95, 0.52, 4.83], "N105": [1.97, 10.44, 1.49]}}, {"charge": "+1", "unpaired_electrons": 0, "carriers": "on or beside the defect", "lowest_of_the_charges_tried_at_fermi_levels": "above 0.63 eV and below 2.68 eV", "formation_energy_in_r2scan_ev": 5.12, "correction_included_in_hse06_ev": 0.39, "bonds_of_the_added_Te": "N at 1.98, N at 1.98, N at 2.02, Al at 2.82 Å", "unpaired_electrons_tried_in_either_method": [0, 2], "starts": {"HSE06": 1, "r²SCAN": 20}, "largest_force_ev_per_angstrom": 0.019, "relaxed_positions_of_atoms_that_moved_over_0.15_angstrom": {"Al11": [4.93, 2.15, 5.35], "Al31": [2.61, 0.08, 10.24], "Al48": [3.3, 7.09, 3.99], "N69": [1.65, 9.61, 9.13], "N71": [10.45, 8.54, 0.89], "N86": [0.99, 1.42, 4.16], "N90": [2.63, 5.93, 5.65], "N97": [3.98, 0.54, 4.87], "N105": [1.72, 10.46, 1.33], "Te108": [3.73, 10.57, 2.97]}}, {"charge": "0", "unpaired_electrons": 1, "carriers": "on or beside the defect", "lowest_of_the_charges_tried_at_fermi_levels": "above 2.68 eV", "formation_energy_in_r2scan_ev": 7.16, "bonds_of_the_added_Te": "N at 2.04, N at 2.11, N at 2.17, Al at 2.75 Å", "atoms_with_most_spin": [{"atom": "Te108", "spin": 0.42}, {"atom": "N76", "spin": 0.15, "from_the_added_atom_angstrom": 2.2, "bonds": "Al at 1.86, Al at 1.87, Al at 1.94, Te at 2.17 Å"}, {"atom": "N87", "spin": 0.12, "from_the_added_atom_angstrom": 2.1, "bonds": "Al at 1.85, Al at 1.92, Al at 2.06, Te at 2.11 Å"}], "unpaired_electrons_tried_in_either_method": [1], "starts": {"HSE06": 1, "r²SCAN": 19}, "largest_force_ev_per_angstrom": 0.043, "relaxed_positions_of_atoms_that_moved_over_0.15_angstrom": {"Al11": [4.93, 2.17, 5.36], "N69": [1.65, 9.62, 9.14], "N97": [3.99, 0.58, 4.95], "N105": [1.7, 10.5, 1.32], "Te108": [3.57, 10.49, 3.09]}}]}